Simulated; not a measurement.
{"formula": "Ca3Ag2Ge3", "space_group": "Cmcm", "property": "electric field gradients and quadrupole couplings", "method": {"name": "r²SCAN", "program": "dft", "known_error": "In our tests on 74 crystals, 83 quadrupole couplings of various elements lay typically 10% from the measured ones, and within 25% four times in five, though small ones can be far off."}, "notes": ["The gradients are for atoms at rest. Vzz is the tensor's principal value of largest size. A coupling is the size of eQVzz/h, for the isotope's tabulated quadrupole moment Q (Stone, IAEA, INDC(NDS)-0833, 2021). A site's number counts its element's sites in the structure's order."], "caution": "Some of these results are doubtful; see the notes after them.", "structure": {"cell": {"a": 4.474, "b": 10.819, "c": 14.839}, "sites": [["Ca", "4c", 0, 0.1295, 0.25], ["Ca", "8f", 0, 0.4052, 0.1113], ["Ag", "8f", 0, 0.2981, 0.5971], ["Ge", "4c", 0, 0.8358, 0.25], ["Ge", "8f", 0, 0.1022, 0.0378]], "relaxed_in": "r²SCAN", "starting_structure": "a calculated one from the Alexandria database"}, "values": {"sites": {"Ca1": {"Vzz_1e21_V_per_m2": 1.05, "asymmetry": 0.09, "Vzz_axis": "along a", "isotope": "43Ca", "quadrupole_coupling_size_MHz": 1.04, "highest_NQR_line_MHz": 0.223}, "Ca2": {"Vzz_1e21_V_per_m2": 1.53, "asymmetry": 0.18, "Vzz_axis": "towards a neighbouring Ge", "isotope": "43Ca", "quadrupole_coupling_size_MHz": 1.51, "highest_NQR_line_MHz": 0.323}, "Ag": {"Vzz_1e21_V_per_m2": 8.11, "asymmetry": 0.61}, "Ge1": {"Vzz_1e21_V_per_m2": 4.16, "asymmetry": 0.86, "isotope": "73Ge", "quadrupole_coupling_size_MHz": 19.7, "highest_NQR_line_MHz": 3.08}, "Ge2": {"Vzz_1e21_V_per_m2": 6.48, "asymmetry": 0.42, "isotope": "73Ge", "quadrupole_coupling_size_MHz": 30.7, "highest_NQR_line_MHz": 5.05}}}, "ground_state": {"method": "r²SCAN", "program": "dft", "energy_above_hull_meV_per_atom": 34, "magnetic_order": "none"}, "notes_on_the_results": {"notes": ["At Ag, Ge1 and Ge2, a coarser mesh of k-points may change the gradient by up to a quarter, or by 0.04 × 10²¹ V/m² where it is small.", "Where the asymmetry is near 1, Vzz's sign and axis say little."]}, "run_times": {"this_property": ["r²SCAN single point with electric field gradients, 2 runs (16 atoms): 24 s (480 k-points) and 32 s (288 k-points) on 16 vCPUs (Intel Xeon)."]}}